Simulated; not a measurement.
{"material": "TiAl₂ on c-BN(001)", "family": "contacts to nitride semiconductors", "design": {"semiconductor": "c-BN", "face": "(001)", "contact": "TiAl2"}, "name": "TiAl₂ on c-BN(001)", "semiconductor": "c-BN", "semiconductor_face": "(001)", "contact": "TiAl2", "contact_structure": "relaxed from COD 1528043", "contact_space_group": "Cmmm", "spin": "none, so any magnetic order is left out", "terminating_element": null, "segregated_element": null, "method": "Periodic cells of alternating semiconductor and contact, each with two interfaces and its own orientation of the contact, which takes the strain. The learned potential PET-MAD chose each cell's endings and arrangement. Our DFT code then relaxed all but the semiconductor's middle in r²SCAN (PAW, 480 eV). A barrier joins r²SCAN's Fermi level to the bulk's HSE06 band edges through the electrostatic potential in that middle, with spin–orbit coupling in the valence edge. It and the interface energy are means of the cell's two interfaces. The interface energy is against the bulk semiconductor and the strained contact, whose strain energy is the learned potential's, at the chemical potentials given, which are in the middle of any range that is left free, and against the pure element for any added atoms. That with no reservoir has each cell at the potentials that favour it least, of those that the two crystals allow. A relaxation has settled once its forces are under 0.12 eV/Å and the next step promises under 0.03 eV, or once they are under 0.35 eV/Å and two steps have gained under 0.03 eV.", "check_against_measurements": {"summary": "This method failed its comparison with measurements on such contacts. Against published electron barriers of 13 contacts on GaN and AlN, it was 1.16 eV off (root mean square), though studies of n-type and p-type layers differ by more than that among themselves. Within one study, the difference between two contacts was 1.00 eV off, which is worse than the 0.42 eV of predicting none. AlGaN₂, BN, most compounds and interface energies are unchecked. That comparison came before the search was made to favour stoichiometric faces, and a rerun of most of its cases was still worse than predicting none. The calculated gaps of GaN and AlN are 3.15 and 5.61 eV, against a measured 3.43 (Liu et al., MRS Proceedings) and 6.02 (Physical Review B 82, 075208, 2010). So these values are this method's, and aren't known to be a real contact's.", "properties": {}}, "notes": ["with one cell, the barrier is that of the arrangement found, and another search could give a different one", "every interface is clean and at 0 K; the search lets the outer 3 to 4 Å of each crystal mix, which for a reactive metal can take up most or all of the contact, as that may be only 11 Å thick", "the search is short and can miss the lowest arrangement, and the barriers have no image lowering or band bending", "the k-mesh is shifted to leave out the zone's centre, so states at a band's very edge aren't sampled; a negative barrier means that the Fermi level lies in the band, and its size is rough", "VASP supplied the band edges' small steps from the k-mesh to the true extrema, and the spin–orbit shift", "in choosing the cells, any more or less N than a stoichiometric face has was priced at whichever end of the semiconductor's range of chemical potentials favours it least"], "caution": "Some of these results are doubtful; see the notes after them.", "electron_barrier_eV": 2.8, "hole_barrier_eV": 2.99, "hse06_band_gap_eV": 5.78, "interface_energy_J_per_m2": 2.43, "interface_energy_with_no_reservoir_J_per_m2": 3.75, "values_are": "means over the cells", "cells_without_a_result": 0, "barrier_standard_error_eV": 0.27, "barrier_standard_error_is": "from the 0.27 eV by which such a contact's cells usually scatter", "chemical_potentials_against_the_elements_eV": {"B": -1.32, "N": -1.32, "Ti": -0.71, "Al": -0.36}, "cells": [{"contact_face": "(010)", "contact_strains_percent": [3.2, 1.2], "area_angstrom2": 32.6, "formula": "Al20B45N48Ti12", "electron_barrier_eV": 2.8, "hole_barrier_eV": 2.99, "interface_energy_J_per_m2": 2.43, "k_mesh": [6, 6, 1], "largest_force_eV_per_angstrom": 0.223, "relaxation_settled": true, "thickest_mixed_layer_angstrom": 0.0, "contact_atoms": 32, "contact_atoms_over_3.6_angstrom_from_the_semiconductors": 23, "structure_from_the_learned_potential": {"lattice_angstrom": [[2.555, 5.11, 0.0], [-5.11, 2.555, 0.0], [-0.222, -1.129, 33.203]], "species": ["Ti", "Ti", "Al", "Al", "Al", "Al", "Ti", "Ti", "N", "N", "N", "N", "B", "B", "B", "B", "B", "N", "N", "N", "N", "N", "B", "B", "B", "B", "B", "N", "N", "N", "N", "N", "B", "B", "B", "B", "B", "N", "N", "N", "N", "N", "B", "B", "B", "B", "B", "N", "N", "N", "N", "N", "B", "B", "B", "B", "B", "N", "N", "N", "N", "N", "B", "B", "B", "B", "B", "N", "N", "N", "N", "N", "B", "B", "B", "B", "B", "N", "N", "N", "N", "N", "B", "B", "B", "B", "B", "N", "N", "N", "N", "N", "B", "B", "B", "B", "B", "N", "N", "N", "N", "Ti", "Ti", "Al", "Al", "Al", "Al", "Ti", "Ti", "Al", "Al", "Al", "Al", "Ti", "Ti", "Al", "Al", "Al", "Al", "Ti", "Ti", "Al", "Al", "Al", "Al"], "cartesian_positions_angstrom": [[-1.917, 5.189, -11.717], [-0.527, 1.361, -11.704], [-3.115, 2.53, -11.634], [0.768, 4.002, -11.558], [-1.068, 3.562, -9.786], [-3.927, 3.932, -9.578], [-2.165, 1.068, -9.453], [-2.748, 6.548, -9.378], [-3.834, 2.43, -8.209], [-1.294, 2.634, -8.155], [-3.769, 5.144, -8.137], [1.291, 5.125, -8.054], [-2.556, 2.565, -7.316], [-0.023, 2.583, -7.311], [-5.064, 2.556, -7.231], [-2.814, 5.097, -7.06], [0.265, 5.108, -7.052], [0.017, 1.291, -6.342], [-2.556, 3.834, -6.335], [-0.005, 6.386, -6.328], [-0.013, 3.836, -6.325], [-2.535, 6.364, -6.308], [-1.278, 3.84, -5.406], [-1.264, 6.374, -5.397], [-1.251, 1.292, -5.406], [-3.848, 3.831, -5.399], [1.276, 3.831, -5.366], [-3.83, 2.551, -4.523], [-1.273, 2.561, -4.52], [-1.277, 5.109, -4.508], [1.288, 5.116, -4.513], [1.275, 2.551, -4.506], [0.004, 5.109, -3.598], [-2.552, 2.556, -3.602], [-2.554, 5.109, -3.592], [0.008, 0.002, -3.596], [0.003, 2.557, -3.594], [0.0, 6.387, -2.71], [-2.555, 3.832, -2.71], [-2.555, 6.387, -2.71], [0.0, 1.278, -2.71], [0.0, 3.832, -2.71], [1.278, 3.832, -1.807], [-1.278, 1.278, -1.807], [-1.278, 3.832, -1.807], [-1.278, 6.387, -1.807], [-3.832, 3.832, -1.807], [1.278, 5.11, -0.903], [-1.278, 2.555, -0.903], [-1.278, 5.11, -0.903], [-3.832, 2.555, -0.903], [-3.832, 5.11, -0.903], [-2.555, 5.11, 0.0], [0.0, 0.0, 0.0], [0.0, 2.555, 0.0], [0.0, 5.11, 0.0], [-2.555, 2.555, 0.0], [-2.555, 6.387, 0.903], [0.0, 1.278, 0.903], [0.0, 3.832, 0.903], [0.0, 6.387, 0.903], [-2.555, 3.832, 0.903], [-1.278, 3.832, 1.807], [-1.278, 6.387, 1.807], [-3.832, 3.832, 1.807], [1.278, 3.832, 1.807], [-1.278, 1.278, 1.807], [-1.278, 5.11, 2.71], [-3.832, 2.555, 2.71], [-3.832, 5.11, 2.71], [1.278, 5.11, 2.71], [-1.278, 2.555, 2.71], [0.001, 2.555, 3.6], [-0.0, 5.112, 3.608], [-2.556, 2.556, 3.597], [-2.551, 5.111, 3.597], [-0.0, -0.005, 3.6], [-2.554, 6.384, 4.515], [-2.546, 3.828, 4.509], [-0.005, 1.279, 4.516], [-0.006, 6.392, 4.522], [0.003, 3.83, 4.52], [-3.825, 3.828, 5.365], [1.286, 3.84, 5.397], [-1.27, 3.809, 5.401], [-1.283, 6.384, 5.408], [-1.291, 1.301, 5.403], [1.28, 5.109, 6.314], [-3.807, 5.116, 6.311], [-3.835, 2.546, 6.327], [-1.282, 5.107, 6.336], [-1.286, 2.565, 6.348], [-0.002, 0.261, 7.048], [-2.543, 4.836, 7.06], [0.008, 2.587, 7.243], [0.001, 5.107, 7.302], [-2.573, 2.526, 7.326], [-0.035, 1.24, 8.075], [-2.574, 3.916, 8.163], [-0.083, 6.368, 8.17], [0.16, 3.816, 8.182], [1.025, 2.206, 9.444], [1.392, 5.343, 9.466], [-1.254, 3.953, 9.533], [-0.986, 6.704, 9.828], [-1.302, 2.12, 11.492], [-2.829, 5.954, 11.562], [-3.995, 3.361, 11.815], [-0.151, 4.771, 11.825], [0.472, 2.774, 13.65], [-0.802, 6.623, 13.662], [-2.065, 4.055, 13.628], [1.758, 5.334, 13.669], [-0.16, 4.702, 15.511], [-3.978, 3.421, 15.516], [-1.432, 2.148, 15.711], [-2.709, 5.979, 15.709], [0.484, 2.786, 17.54], [-0.793, 6.616, 17.548], [-2.069, 4.054, 17.737], [1.763, 5.348, 17.739], [-1.427, 2.156, 19.621], [-2.704, 5.976, 19.586], [-3.994, 3.419, 19.606], [-0.142, 4.687, 19.6]]}, "structure_relaxed_in_r2scan": {"lattice_angstrom": [[2.555, 5.11, 0.0], [-5.11, 2.555, 0.0], [-0.125, -1.008, 32.985]], "species": ["Ti", "Ti", "Al", "Al", "Al", "Al", "Ti", "Ti", "N", "N", "N", "N", "B", "B", "B", "B", "B", "N", "N", "N", "N", "N", "B", "B", "B", "B", "B", "N", "N", "N", "N", "N", "B", "B", "B", "B", "B", "N", "N", "N", "N", "N", "B", "B", "B", "B", "B", "N", "N", "N", "N", "N", "B", "B", "B", "B", "B", "N", "N", "N", "N", "N", "B", "B", "B", "B", "B", "N", "N", "N", "N", "N", "B", "B", "B", "B", "B", "N", "N", "N", "N", "N", "B", "B", "B", "B", "B", "N", "N", "N", "N", "N", "B", "B", "B", "B", "B", "N", "N", "N", "N", "Ti", "Ti", "Al", "Al", "Al", "Al", "Ti", "Ti", "Al", "Al", "Al", "Al", "Ti", "Ti", "Al", "Al", "Al", "Al", "Ti", "Ti", "Al", "Al", "Al", "Al"], "cartesian_positions_angstrom": [[-2.035, 5.002, -11.662], [-0.663, 1.183, -11.666], [-3.245, 2.363, -11.601], [0.621, 3.794, -11.498], [-1.162, 3.825, -9.504], [-3.994, 3.927, -9.556], [-2.231, 1.11, -9.282], [-2.755, 6.475, -9.308], [-3.833, 2.462, -8.206], [-1.293, 2.596, -8.127], [-3.788, 5.132, -8.114], [1.296, 5.112, -8.05], [-2.562, 2.559, -7.279], [-0.01, 2.565, -7.282], [-5.075, 2.563, -7.234], [-2.707, 5.101, -7.121], [0.116, 5.093, -7.156], [0.018, 1.284, -6.327], [-2.559, 3.833, -6.325], [-0.004, 6.384, -6.321], [-0.017, 3.83, -6.321], [-2.537, 6.377, -6.307], [-1.281, 3.829, -5.419], [-1.267, 6.378, -5.414], [-1.268, 1.281, -5.429], [-3.841, 3.834, -5.411], [1.272, 3.832, -5.407], [-3.832, 2.553, -4.516], [-1.278, 2.551, -4.517], [-1.274, 5.104, -4.509], [1.283, 5.11, -4.518], [1.275, 2.558, -4.509], [0.004, 5.11, -3.612], [-2.556, 2.555, -3.614], [-2.552, 5.11, -3.61], [0.002, -0.0, -3.612], [-0.002, 2.556, -3.611], [0.0, 6.387, -2.71], [-2.555, 3.832, -2.71], [-2.555, 6.387, -2.71], [0.0, 1.278, -2.71], [0.0, 3.832, -2.71], [1.278, 3.832, -1.807], [-1.278, 1.278, -1.807], [-1.278, 3.832, -1.807], [-1.278, 6.387, -1.807], [-3.832, 3.832, -1.807], [1.278, 5.11, -0.903], [-1.278, 2.555, -0.903], [-1.278, 5.11, -0.903], [-3.832, 2.555, -0.903], [-3.832, 5.11, -0.903], [-2.555, 5.11, 0.0], [0.0, 0.0, 0.0], [0.0, 2.555, 0.0], [0.0, 5.11, 0.0], [-2.555, 2.555, 0.0], [-2.555, 6.387, 0.903], [0.0, 1.278, 0.903], [0.0, 3.832, 0.903], [0.0, 6.387, 0.903], [-2.555, 3.832, 0.903], [-1.278, 3.832, 1.807], [-1.278, 6.387, 1.807], [-3.832, 3.832, 1.807], [1.278, 3.832, 1.807], [-1.278, 1.278, 1.807], [-1.278, 5.11, 2.71], [-3.832, 2.555, 2.71], [-3.832, 5.11, 2.71], [1.278, 5.11, 2.71], [-1.278, 2.555, 2.71], [0.0, 2.556, 3.612], [-0.0, 5.114, 3.614], [-2.556, 2.552, 3.609], [-2.554, 5.109, 3.611], [-0.0, -0.001, 3.611], [-2.551, 6.387, 4.512], [-2.557, 3.826, 4.512], [-0.006, 1.279, 4.514], [-0.0, 6.39, 4.52], [-0.0, 3.835, 4.513], [-3.834, 3.83, 5.402], [1.283, 3.836, 5.412], [-1.279, 3.822, 5.414], [-1.277, 6.388, 5.423], [-1.284, 1.288, 5.428], [1.276, 5.104, 6.314], [-3.822, 5.118, 6.309], [-3.829, 2.546, 6.323], [-1.286, 5.111, 6.326], [-1.29, 2.569, 6.328], [0.012, 0.119, 7.14], [-2.552, 4.966, 7.13], [-0.009, 2.576, 7.228], [-0.015, 5.107, 7.271], [-2.562, 2.53, 7.299], [-0.013, 1.263, 8.062], [-2.568, 3.876, 8.126], [-0.048, 6.365, 8.146], [0.1, 3.816, 8.158], [1.158, 2.198, 9.31], [1.388, 5.273, 9.269], [-1.268, 3.826, 9.493], [-1.061, 6.62, 9.715], [-1.379, 2.03, 11.471], [-2.844, 5.912, 11.568], [-3.981, 3.315, 11.712], [-0.207, 4.684, 11.75], [0.437, 2.7, 13.565], [-0.826, 6.567, 13.568], [-2.099, 3.994, 13.578], [1.726, 5.278, 13.594], [-0.191, 4.656, 15.455], [-4.016, 3.343, 15.455], [-1.47, 2.076, 15.609], [-2.748, 5.91, 15.6], [0.45, 2.723, 17.414], [-0.822, 6.55, 17.43], [-2.11, 3.99, 17.559], [1.724, 5.278, 17.564], [-1.455, 2.098, 19.461], [-2.749, 5.904, 19.438], [-4.031, 3.368, 19.435], [-0.174, 4.618, 19.429]]}}], "notes_on_the_results": {"notes": ["in cell 1 the two interfaces together hold much more N than the semiconductor's formula gives, as the search could add and remove atoms; a real contact with less N to draw on could have another barrier", "the search could add or remove atoms at the chemical potentials given, as if from a reservoir, and the interface energy includes what that gained; had the two crystals been their only source, with pure elements left over, the same cells would give 3.75 J/m², or less if those elements reacted in turn"]}, "run_times": ["structure search with the learned potential PET-MAD (125 atoms): 738 s on 16 vCPUs (AMD EPYC).", "r²SCAN relaxation in our DFT code (125 atoms): 120 s on 16 vCPUs (AMD EPYC).", "r²SCAN single point in our DFT code (125 atoms): 279 s on 16 vCPUs (AMD EPYC)."]}